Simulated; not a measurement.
{"formula": "SmPdTl", "space_group": "P-62m", "property": "electric field gradients and quadrupole couplings", "method": {"name": "r²SCAN", "program": "our DFT code", "known_error": "In our tests on 74 crystals, 83 quadrupole couplings of various elements lay typically 10% from the measured ones, and within 25% four times in five, though small ones can be far off."}, "notes": ["The gradients are for atoms at rest. Vzz is the tensor's principal value of largest size. A coupling is the size of eQVzz/h, for the isotope's tabulated quadrupole moment Q (Stone, IAEA, INDC(NDS)-0833, 2021). A site's number counts its element's sites in the structure's order.", "Spin–orbit coupling is left out, which can move the gradients at and beside Tl. In our tests it moved some heavy elements' by next to nothing, and Bi's in Bi₂Se₃ by over half.", "We haven't compared a gradient at Tl with measurement, so the known error doesn't cover it.", "In our tests on five metals of lanthanides with 4f in the core, each relaxed in both codes, our DFT code's and VASP's gradients at atoms other than the lanthanide and Pt differed by up to a quarter, and small ones and their asymmetries by more.", "Any hyperfine field from the 4f moments of Sm is left out.", "The remaining notes are on the crystal's structure and ground state.", "Sm is calculated as trivalent, with its 4f electrons held in the core, so their moment and levels are left out. Its PAW file is pslibrary's, regenerated with an added f projector that was set by agreement with VASP.", "The ground state's values with spin–orbit coupling are our DFT code's without it, plus the changes that VASP finds in r²SCAN, since our DFT code can't add it with our PAW files that hold 4f electrons in the core."], "caution": "Some of these results are doubtful; see the notes after them.", "values": {"sites": {"Sm": {"Vzz_1e21_V_per_m2": null}, "Pd1": {"Vzz_1e21_V_per_m2": 3.56, "asymmetry": 0.0, "Vzz_axis": "along c", "isotope": "105Pd", "quadrupole_coupling_size_MHz": 56.8, "highest_NQR_line_MHz": 17.1}, "Pd2": {"Vzz_1e21_V_per_m2": 14.8, "asymmetry": 0.0, "Vzz_axis": "along c", "isotope": "105Pd", "quadrupole_coupling_size_MHz": 236, "highest_NQR_line_MHz": 70.7}, "Tl": {"Vzz_1e21_V_per_m2": -17.6, "asymmetry": 0.15}}}, "structure": {"cell": {"a": 7.872, "c": 3.838}, "sites": [["Sm", "3f", 0.4032, 0, 0], ["Pd", "1a", 0, 0, 0], ["Pd", "2d", "1/3", "2/3", 0.5], ["Tl", "3g", 0.7338, 0, 0.5]], "relaxed_in": "r²SCAN", "starting_structure": "a measured one from the Crystallography Open Database"}, "ground_state": {"method": "r²SCAN", "program": "our DFT code", "energy_above_hull_meV_per_atom": 0, "magnetic_order_without_4f_moments": "none"}, "notes_on_the_results": {"notes": ["In 10²¹ V/m², Vzz comes out as +2.57 (asymmetry 0.38) at Sm. That isn't given as a value, since the 4f electrons are frozen as a round shell, which leaves out their own gradient.", "By Löwdin's projections, Pd1's d orbitals hold 9.33 electrons, and dxy + dx²−y² − (dxz + dyz)/2 − dz² is +0.03, with z along the axis of Vzz; Pd2's d orbitals hold 9.32 electrons, and dxy + dx²−y² − (dxz + dyz)/2 − dz² is −0.01, with z along the axis of Vzz. These counts move charge from anions to cations, so they compare only between sites with like neighbours, and to about 0.03 electron. A positive imbalance makes Vzz more positive, but uneven p orbitals, which aren't counted, often outweigh it.", "The gradient at Pd1 and Pd2 is what is left of large parts that cancel. In our repeats of gradients over 0.3 × 10²¹ V/m² that passed our other checks, our DFT code's and VASP's sizes differed by over a quarter at 3 of 36 sites of Pd and 12 of 55 of Pt.", "At Tl, a coarser mesh of k-points may change the gradient by up to a quarter, or by 0.04 × 10²¹ V/m² where it is small.", "The remaining notes are on the crystal's structure and ground state.", "Learned potentials relaxed some other structures of this formula and put them higher, and DFT didn't calculate them, so one may still be lower."]}, "run_times": {"this_property": ["Our DFT code, r²SCAN single point with electric field gradients (9 atoms, 2,541 k-points): 26 s on 16 vCPUs (AMD EPYC).", "Our DFT code, r²SCAN single point with electric field gradients (9 atoms, 1,088 k-points): 54 s on 4 vCPUs (AMD EPYC).", "Our DFT code, r²SCAN single point (9 atoms, 637 k-points): 36 s on 4 vCPUs (AMD EPYC).", "Together these used 13 vCPU-minutes."]}}